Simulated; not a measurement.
{"formula": "BaAg2Sn2", "space_group": "I4/mmm", "property": "orbital make-up of the electronic states", "method": {"name": "r²SCAN, with Löwdin's projections of the states", "program": "our DFT code", "known_error": "In our tests on 61 crystals, our DFT code and VASP agreed within 0.05 eV on a centre and 1 point on a share nine times in ten, but another choice of orbitals often changes a share by 10 to 60% of itself, and typically moves a centre by 0.1 eV, or by 0.3 for an early metal's d and 0.7 for a metal's p."}, "notes": ["Our DFT code projects the states on free atoms' orbitals, made orthogonal by Löwdin's method, and our own script averages over energy, so counts and shares are approximate.", "A shell's centre is the mean energy of the middle 80% of its filled states, over all its element's atoms, and its marks are the means around their 10% and 90% points. Its count includes its share of the bonds, so a formally empty shell has one too.", "Energies are from the Fermi level, and states are counted down to −12 eV, or −17 for Ba 5p, Sn 5s and Sn 5p. A shell may have gaps between its marks, so its centre is a mean and needn't be a level. Weight in a distant band can pull a mark far out, and the centre too.", "Densities of states are of both spins, and are converged to about 5%, except beside narrow peaks and in dips. Those at the Fermi level are averaged over about 0.1 eV, so beside a steep edge they take in its tail.", "The rest of the states lies in shells that aren't named, such as most elements' outer s, or in no orbital, as between the atoms. Most metals' empty p shells aren't projected on, so their neighbours' counts and shares take in part of that weight.", "The empty d shell of Ba is projected on for the shares, and not for the counts.", "The d shell of Ba is wide enough to take in part of the neighbours' states, so its weight at the Fermi level can be too high.", "These states are calculated without spin–orbit coupling, which would split Ba 5p and Sn 5p."], "caution": "The crystal's structure or ground state is in some doubt; see the notes after the results.", "structure": {"cell": {"a": 4.848, "c": 11.505}, "sites": [["Ba", "2a", 0, 0, 0], ["Ag", "4d", 0, 0.5, 0.25], ["Sn", "4e", 0, 0, 0.3746]], "relaxed_in": "r²SCAN", "starting_structure": "a measured one from the Crystallography Open Database"}, "values": {"filled_shells": {"Ba 5p": {"electrons_per_atom": 6.0, "centre_eV": -13.66, "lower_mark_eV": -13.8, "upper_mark_eV": -13.4}, "Ag 4d": {"electrons_per_atom": 9.8, "centre_eV": -4.9, "lower_mark_eV": -5.5, "upper_mark_eV": -4.2}, "Sn 5s": {"electrons_per_atom": 1.6, "centre_eV": -7.3, "lower_mark_eV": -8.8, "upper_mark_eV": -2.5}, "Sn 5p": {"electrons_per_atom": 3.3, "centre_eV": -2.24, "lower_mark_eV": -5.8, "upper_mark_eV": -0.5}}, "states_at_the_fermi_level_per_eV_per_atom": 0.35, "mean_states_per_eV_per_atom_in_ranges_from_the_fermi_level": {"−1.5 to 0 eV": 0.53, "−0.3 to 0 eV": 0.37, "0 to 0.3 eV": 0.35, "0 to 1.5 eV": 0.26}, "shares_at_the_fermi_level_percent": {"Sn 5p": 58, "Ba 5d": 22, "Ag 4d": 7, "Sn 5s": 5, "the rest": 9}, "states_at_the_fermi_level_per_eV_per_atom_of_its_element": {"Ba 5d": 0.38, "Ag 4d": 0.064, "Sn 5s": 0.042, "Sn 5p": 0.51}}, "ground_state": {"method": "r²SCAN", "program": "our DFT code", "energy_above_hull_meV_per_atom": 0, "magnetic_order": "none"}, "notes_on_the_results": {"notes": ["Within 1.5 eV of the Fermi level the density of states, per eV and atom and averaged over about 0.1 eV, is highest (0.76) at −0.85 eV. It stays above half of that from −1.38 to −0.18 eV. Within 1.5 eV of the Fermi level it is lowest (0.15) at +1.15 eV.", "The remaining notes are on the crystal's structure and ground state.", "Learned potentials relaxed some other structures of this formula and put them higher, and DFT didn't calculate them, so one may still be lower."]}, "run_times": {"this_property": ["Our DFT code, r²SCAN single point with density of states, 2 runs (5 atoms, 8×8×8 k-mesh, 15×15×15 k-mesh for the density of states): 32 to 33 s each on 4 vCPUs (AMD EPYC).", "Of these, the runs added for the analysis of the shells used 2.1 vCPU-minutes.", "Of these, the runs added for the analysis of the Fermi level used 2.2 vCPU-minutes."]}}